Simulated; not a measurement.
{"formula": "LiSrAlF6", "space_group": "P-31c", "property": "the elastic constants, and the bulk, shear and Young's moduli", "method": {"name": "small strains, starting from the crystal as relaxed in RPBE", "program": "our DFT code", "run_in": "RPBE", "as_run": ["Our DFT code strained the relaxed crystal, in RPBE."], "in_general": "The cell is strained slightly along each independent direction, its atoms are relaxed, and the elastic constants are read from the stresses, in the ground state's own method and magnetic order. The moduli are Hill's means for a dense polycrystal at 0 K. They say how a perfect crystal gives at first, and nothing of when it yields or breaks. Our DFT code, VASP or ABINIT gives the forces and stresses, and our own scripts fit the constants to them. Outside our DFT code they also relax the atoms, and they correct VASP's stress for its cutoff."}, "notes": ["Our DFT code strained the relaxed crystal, in RPBE."], "structure": {"cell": {"a": 5.259, "c": 10.486}, "sites": [["Li", "2c", "1/3", "2/3", 0.25], ["Sr", "2b", 0, 0, 0], ["Al", "2d", "2/3", "1/3", 0.25], ["F", "12i", 0.0351, 0.3875, 0.6491]], "relaxed_in": "RPBE", "starting_structure": "a calculated one from the Materials Project"}, "values": {"bulk_modulus_in_GPa": 52, "shear_modulus_in_GPa": 27, "Young's_modulus_in_GPa": 70}, "notes_on_the_results": {"notes": ["Elastic constants in GPa (atoms relaxed under strains of about 1%, x along a and y in the plane of a and b): C₁₁ = 86.9, C₁₂ = 30.5, C₁₃ = 35.6, C₃₃ = 87.4, C₄₄ = 34.0, C₁₅ = 13.7.", "A polycrystal, by Hill's mean: bulk modulus 51.6 GPa, shear modulus 27.3 GPa, Young's modulus 69.7 GPa, Poisson's ratio 0.27."]}, "run_times": {"this_calculation": ["Our DFT code, RPBE relaxation in a fixed cell for the elastic constants, 4 runs (18 atoms, 75 k-points): from 7 s to 17 s (both of those: 5 steps) on 16 vCPUs, summing to 50 s.", "Our DFT code, RPBE relaxation in a fixed cell for the elastic constants (18 atoms, 75 k-points, 3 steps): 12 s on 4 vCPUs (Intel Xeon).", "Together these used 14 vCPU-minutes."]}}